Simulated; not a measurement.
{"formula": "ZnGaSnSb3", "space_group": "Imm2", "property": "a calculation that gave no result", "of": {"calculation": "a search for hops corrected by DFT", "settings": {"ion": "Sb", "by": "interstitial", "directions": 1}}, "method": {"name": "a search for hops corrected by DFT, for the crystal as relaxed in r²SCAN+rVV10", "program": "UPET 0.3.1, and the DFT code"}, "caution": "The crystal's structure or ground state is in some doubt; see the notes after the results.", "structure": {"cell": {"a": 4.409, "b": 4.43, "c": 18.604}, "sites": [["Zn", "2a", 0, 0, 0], ["Ga", "2a", 0, 0, 0.3469], ["Sn", "2a", 0, 0, 0.6698], ["Sb", "2b", 0, 0.5, 0.265], ["Sb", "2b", 0, 0.5, 0.5769], ["Sb", "2b", 0, 0.5, 0.9253]], "relaxed_in": "r²SCAN+rVV10", "starting_structure": "a calculated one, made by putting other elements into a structure from the Materials Project or the Crystallography Open Database and relaxing it with the learned potential PET-OMat"}, "ground_state": {"method": "r²SCAN+rVV10", "program": "dft", "energy_above_hull_meV_per_atom": 32, "magnetic_order": "none"}, "notes_on_the_results": {"notes": ["No barrier is given for interstitial Sb, since DFT didn't settle the saddle in 10 steps from the learned potential's structure. The search ran in the learned potential PET-MAD, in a supercell of 54 atoms that repeats every 13.2 Å, with the crystal's lattice held. The interstitial is neutral, since the crystal is a metal. As the potential relaxes it in this supercell, without DFT, the interstitial can rest in several forms. Form A is at (0.00, 0.33, 0.06), with 1 Zn at 2.61 Å and 3 Sb at 2.85 to 3.12 Å (1 atom of Zn has moved 1.1 Å). Form B, which is 0.06 eV higher, is at (0.20, 0.50, 0.44), with 1 Zn at 2.56 Å, 3 Sb at 2.80 to 3.25 Å and 2 Ga at 3.08 to 3.11 Å (1 atom of Zn has moved 1.0 Å). Form C, which is 0.08 eV higher, is a pair of Sb atoms 2.81 Å apart that share one Sb3 site. Form D, which is 0.13 eV higher, is at (0.00, 0.50, 0.43), with 2 Zn at 2.72 Å, 2 Ga at 2.91 Å and 6 Sb at 2.99 to 3.22 Å. In r²SCAN+rVV10, form C is the lowest, and form B is 0.18 eV higher and form A is 0.26 eV higher. Energies are counted from the interstitial's lowest form, and the potential's values, in the same supercell, are in brackets. Those values, all of the potential's other figures below and the lengths of the hops come from structures that the potential relaxed and DFT didn't. The potential's figures are counted from its own lowest form, which it puts 0.08 eV below the one that is lowest in r²SCAN+rVV10. The interstitial's hops calculated in r²SCAN+rVV10 are one from form C to form C, in which 3 atoms move together, by 1.62, 1.53 and 1.51 Å, with its saddle at 0.11 eV (0.20); one from form C to form B, in which 2 atoms move together, by 1.70 and 1.53 Å, at 0.49 eV (0.28). DFT's steps broke off before they had settled the saddle at 0.49 eV, so that energy is only the last step's, and is no result. The potential's own energies, on structures that it relaxed and DFT didn't, give 0.20 eV in this supercell. Taken as they stand, DFT's give a path along b at 0.11 eV. That figure comes from a run that broke down, so it is no result. In the supercell the potential has 0.20 eV for the saddle that limits its own easiest path, and on the same structures, with no atom moved, a second potential, PET-OMat, has 0.22 eV.", "The remaining notes are on the crystal's structure and ground state.", "The ground state's bands, in r²SCAN+rVV10, touch or overlap only slightly, and that functional can close a real gap."]}, "run_times": {"this_calculation": ["The learned potential PET-MAD, relaxations and nudged elastic bands for an interstitial's hops, then single points of the smaller cell in PET-OMat (55 atoms, at least 16 paths, minima and saddles relaxed again with 325 atoms): 69 min on 16 vCPUs (AMD EPYC).", "The learned potential PET-MAD, finite-difference Hessian to precondition DFT's steps, 5 runs (55 atoms): 45 to 48 s each on 4 vCPUs (AMD EPYC), summing to 3.9 min.", "r²SCAN+rVV10 single point, 21 runs (55 atoms, 48 k-points): 39 s to 8.2 min each on 16 vCPUs, summing to 68 min.", "Together these used 37 vCPU-hours."]}}